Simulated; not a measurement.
{"formula": "TiPt8", "space_group": "I4/mmm", "property": "phonon-limited electrical resistivity", "method": {"name": "Harmonic phonons and their coupling to the electrons by linear response in PBEsol, with spin–orbit coupling, and then the Boltzmann equation, whose result our own script scales to the converged plasma energy", "program": "dft", "known_error": "In our tests on 16 heavy metals it gave 0.6 to 1.3 times the measured resistivities, and typically 0.85 times."}, "notes": ["The mesh of phonons stands for a supercell 12 Å wide. The electrons' smearing of 0.4 eV, with which the phonons were calculated, can hide a weak charge-density wave. For the sums over the Fermi surface, the phonons and their coupling were interpolated onto a much denser mesh.", "The resistivity that is given without an axis is the inverse of the conductivity's mean over directions, the mean free path is a mean too, and the plasma energy a root mean square.", "In our tests on 19 superconductors, which were without spin–orbit coupling, λ in PBEsol missed the value inferred from experiment by a factor of 1.4 on average.", "It's in PBEsol since we don't run r²SCAN's linear response with spin–orbit coupling."], "caution": "Some of these results are doubtful; see the notes after them.", "values": {"resistivity_300K_microohm_cm": 17, "resistivity_by_axis_300K_microohm_cm": {"a": 18, "c": 15}, "resistivity_rise_300K_percent_per_K": 0.35, "resistivity_77K_microohm_cm": 3.1, "resistivity_of_8nm_wire_along_best_of_three_axes_300K_microohm_cm": 24, "current_weighted_mean_free_path_300K_nm": 6.0, "drude_lifetime_300K_fs": 13, "electronic_thermal_conductivity_by_wiedemann_franz_300K_W_per_m_K": 43, "plasma_energy_eV": 4.7, "plasma_energy_by_axis_eV": {"a": 4.5, "c": 5.1}, "root_mean_square_fermi_speed_1e6_m_per_s": 0.36, "states_of_both_spins_at_fermi_level_per_eV_per_atom": 0.96, "electron_phonon_coupling_lambda": 0.32, "transport_electron_phonon_coupling": 0.33, "phonon_energy_below_which_half_of_the_transport_coupling_lies_meV": 14, "phonon_energy_below_which_half_of_the_resistivity_at_77K_lies_meV": 13}, "structure": {"cell": {"a": 8.354, "c": 3.908}, "sites": [["Ti", "2a", 0, 0, 0], ["Pt", "8h", 0.3382, 0.3382, 0], ["Pt", "8i", 0.329, 0, 0]], "relaxed_in": "r²SCAN", "starting_structure": "a measured one from the Crystallography Open Database"}, "ground_state": {"method": "r²SCAN", "program": "dft", "energy_above_hull_meV_per_atom": 0, "magnetic_order": "none"}, "notes_on_the_results": {"notes": ["The values aren't for the structure given, but for the one to which it relaxes again in PBEsol without spin–orbit coupling, where its volume is 1.7% smaller.", "In μΩ cm, the resistivity is 1207 times the transport coupling, λ_tr, over the square of the plasma energy in eV, times 0.97 for how fully 300 K excites the phonons, and times 0.99 for the rest: the current favours the states that scatter least, and the bands change within kT of the Fermi level. The rise with temperature and the value at 77 K are by Ziman's formula, which at 77 K lay 10 to 80% above the full Boltzmann equation in our tests.", "The wire is a square one along c, the best of three directions at right angles, whose walls scatter every electron diffusely. Wires in other directions may differ: in our two tests on cubic metals, they gave up to 7% more in NiAl, and about twice as much in ReO₃.", "The mean free path isn't scaled to the converged plasma energy, and its convergence with the mesh for the Fermi surface wasn't checked. With an eighth of the points on the mesh for the Fermi surface, the resistivity comes out 1% lower, and the wire's differs by 1%. The full mesh's density of states is within 3% of the converged one. The phonons' own mesh wasn't refined. The phonons were calculated directly at none of the wavevectors that would double the primitive cell, so an instability there could be missed."]}, "run_times": {"this_property": ["PBEsol single point, 2 runs (9 atoms): 7 s (81 k-points) and 15 s (648 k-points) on 4 vCPUs (Intel Xeon).", "PBEsol relaxation (9 atoms, 320 k-points, 5 steps): 19 s on 4 vCPUs (Intel Xeon 6975P-C).", "PBEsol+SOC DFPT electron–phonon coupling with its ground state, Boltzmann resistivity and Eliashberg equations (9 atoms, 9×9×9 k-mesh, 3×3×3 q-mesh, 22×22×22 fine k- and q-mesh): 10 h on 60 vCPUs (Intel Xeon).", "Together these used 612 vCPU-hours."]}}